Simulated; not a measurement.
{"formula": "CaLaNi2", "space_group": "Amm2", "property": "plasma frequency and Fermi velocity", "method": {"name": "r²SCAN", "program": "The DFT code and BoltzTraP2 26.3.1", "known_error": "In our tests on 28 metals, its plasma frequencies missed the measured ones by 13% in the median and were mostly too high, most of all in the magnets Fe and FeSn, at 1.7 and 2.6 times the measured."}, "notes": ["BoltzTraP2 interpolated the bands from 980 irreducible k-points. The sums over the Fermi surface are at 300 K, without spin–orbit coupling. The plasma frequency is Drude's, unscreened. All electrons are taken to have one mean free path λ, which isn't calculated. Correlations that make electrons heavier are left out."], "structure": {"cell": {"a": 4.117, "b": 4.014, "c": 10.804}, "sites": [["Ca", "2a", 0, 0, 0], ["La", "2b", 0.5, 0, 0.2775], ["Ni", "2a", 0, 0, 0.7031], ["Ni", "2b", 0.5, 0, 0.5854]], "relaxed_in": "r²SCAN", "starting_structure": "a calculated one, made by putting other elements into a structure from the Materials Project or the Crystallography Open Database and relaxing it with the learned potential PET-OMat"}, "values": {"plasma_frequency_eV": 3.51, "rms_fermi_velocity_1e5_m_per_s": 3.86, "resistivity_times_mean_free_path_1e-16_ohm_m2": 16.2, "lowest_plasma_frequency_eV": 2.9, "highest_plasma_frequency_eV": 3.88, "resistivity_times_mean_free_path_along_best_axis_1e-16_ohm_m2": 13.8, "resistivity_times_mean_free_path_along_worst_axis_1e-16_ohm_m2": 21.8}, "ground_state": {"method": "r²SCAN", "program": "dft", "energy_above_hull_meV_per_atom": 40, "magnetic_order": "none"}, "notes_on_the_results": {"notes": ["The plasma frequency is 3.88 eV along a, 3.67 along b and 2.90 along c, with a root mean square of 3.51. On their own k-mesh, these sums have 0.71 states per eV and atom at the Fermi level.", "The resistivity times λ is 13.8 × 10⁻¹⁶ Ω m² along a, 15.0 along b and 21.8 along c, with a harmonic mean of 16.2."]}, "run_times": {"this_property": ["r²SCAN single point with band energies, 4 runs (4 atoms, 480 k-points): from 18 s (bands at 156 k-points) to 32 s (bands at 320 k-points) on 4 vCPUs (AMD EPYC), summing to 99 s.", "r²SCAN single point with band energies (4 atoms, 480 k-points, bands at 980 k-points): 10 s on 16 vCPUs (AMD EPYC).", "BoltzTraP2, band interpolation and Boltzmann transport, 3 runs (4 atoms, 3 bands): from 3 s (375 irreducible k-points) to 7 s (980 irreducible k-points) on 4 vCPUs (AMD EPYC), summing to 14 s.", "Together these used 10 vCPU-minutes."]}}